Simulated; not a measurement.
{"formula": "KCu4AsS4", "space_group": "P2_1", "property": "point defect", "of": {"defect": "F on S's site", "site": ["S", "2a", 0.3438, 0.4379, 0.9481]}, "method": {"name": "r²SCAN supercell at one k-point, searched from several starting structures in PBEsol, corrected for its size, and set against HSE06's band edges", "program": "VASP 6.6.1, with our DFT code for the band edges and the permittivity, and pydefect 0.10.1 for the correction"}, "notes": ["F₂ is taken as no richer than at 1000 K and 1 bar, and all else is at 0 K.", "The remaining notes are on the crystal's structure and ground state.", "r²SCAN puts Cu's and Ag's filled d levels too high, so such a compound's gap is typically 0.6 to 1.1 eV too narrow, and can close."], "caution": "Some of these results are doubtful; see the notes after them.", "structure": {"cell": {"a": 6.498, "b": 6.388, "c": 9.571, "beta": 102.97}, "sites": [["K", "2a", 0.1749, 0, 0.1363], ["Cu", "2a", 0.1347, 0.4907, 0.3889], ["Cu", "2a", 0.2065, 0.143, 0.5462], ["Cu", "2a", 0.4242, 0.1156, 0.8739], ["Cu", "2a", 0.48, 0.8543, 0.514], ["As", "2a", 0.3014, 0.6392, 0.7474], ["S", "2a", 0.0375, 0.4421, 0.6017], ["S", "2a", 0.1138, 0.9059, 0.8082], ["S", "2a", 0.3438, 0.4379, 0.9481], ["S", "2a", 0.4391, 0.622, 0.341]], "relaxed_in": "r²SCAN", "starting_structure": "a measured one from the Crystallography Open Database"}, "values": {"host_band_gap_eV": 2.25, "stable_charges": [1, 0, -1], "transition_levels": [{"charges": "+1/0", "above_valence_band_eV": null, "below_conduction_band_eV": null}, {"charges": "0/-1", "above_valence_band_eV": null, "below_conduction_band_eV": null}], "formation_energy_with_fermi_level_at_valence_band_top_eV": {"+1": 0.76, "0": null, "-1": 2.88}, "formation_energy_with_fermi_level_in_mid_gap_eV": null, "growth_for_these_energies": {"favours_the_defect": "most", "chemical_potentials_from_elements_at_0_K_eV": {"F": -3.72, "S": -0.6}, "in_equilibrium_with": ["the phases into which the crystal would decompose, in its place", "solid Cu₉As₄S₁₂ (structure by analogy)", "solid CuAsS from the Materials Project", "solid KCu₂S₂ from the Materials Project", "solid KCu₃S₂ (structure by analogy)", "solid KF from the Materials Project"]}, "unpaired_electrons": {"+1": 0, "0": 1, "-1": 0}}, "ground_state": {"method": "r²SCAN", "program": "our DFT code", "energy_above_hull_meV_per_atom": 21, "magnetic_order": "none"}, "notes_on_the_results": {"notes": ["Charges from +1 to −1 were calculated, in a supercell of 80 atoms whose images lie 12.1 Å apart. There, at one mean-value k-point, away from Γ, VASP relaxed 14 defect structures with PBEsol, and then, with r²SCAN, the best at each charge that the defect held. A relaxation stops, often at its first step in the second functional, once it is predicted to gain under 4 meV more in the first or 8 meV in the second, and that gain is counted. One that runs out of steps may have up to 50 meV left. The size correction (after Kumagai and Oba) uses a static permittivity of 9.0 to 13.6 by axis. Of three sites it is on the one that is lowest at a charge of +1, by 0.49 and 1.25 eV in PBEsol. Its other charges were started only there, and on another site its levels may differ. Of the four sites that S has, only three were calculated.", "Aligned by the mean electrostatic potential, HSE06's valence-band top lies 0.67 eV below r²SCAN's, and its conduction-band bottom 0.13 eV above r²SCAN's, whose gap is 1.45 eV with the supercell's settings. Unless it is said below, a deep level stays put while those edges move, so its depth changes by that edge's shift.", "At a charge of +1, it has 1 As at 1.94 Å and 1 Cu at 2.36 Å, where S had 2 Cu at 2.28 to 2.30 Å and 1 As at 2.28 Å (of which 1 Cu is now 3.41 Å away), and lies 0.7 Å off the site, and one Cu atom has moved 0.7 Å away from the defect's site. At a charge of 0, with one unpaired electron and 50% of the atoms' spin on one As and one Cu, it has 1 Cu at 2.04 Å and 2 K at 2.62 to 2.65 Å, where S had 2 Cu at 2.28 to 2.30 Å and 1 As at 2.28 Å (of which 1 Cu is now 3.50 Å away and 1 As is now 3.25 Å away), and lies 0.9 Å off the site. At a charge of −1, it has 1 Cu at 2.06 Å and 2 K at 2.58 Å, where S had 2 Cu at 2.28 to 2.30 Å and 1 As at 2.28 Å (of which 1 Cu is now 3.28 Å away and 1 As is now 3.39 Å away), and lies 1.1 Å off the site, and one K atom has moved 0.8 Å towards the defect's site.", "These energies put the crystal 21 meV per atom above its competing phases of other formulas, which is within the functional's error, so it is taken as level with them, which narrows the chemical potentials' range or fixes them.", "At a charge of −1 the defect can capture a hole from the valence-band top, which frees 1.30 eV. Its luminescence isn't settled, since its level (0/−1) turns on whether one of its orbitals moves with a band edge, which is in doubt, so these numbers are only for information. The atoms then move, by 5.5 amu^½ Å in mass-weighted distance, and give 0.26 eV to phonons, so the emission peaks at 1.03 eV. Of that relaxation, 0.06 eV is the correction for the cell's size, mostly for the ions' polarisation beyond it. The motion and its forces are only those within the cell. By the forces that set off that motion, the phonons' mean energy is 19 meV, and so the Huang–Rhys factor is 14. That makes the band 0.17 eV wide at half its height in the cold, and 0.28 eV at 300 K. The two states' parabolas cross 1.0 eV up, which is the classical barrier to capture without light. Any error in HSE06's gap passes into these energies.", "These numbers aren't settled, and are only for information. With the Fermi level at the valence-band top, the formation energy came out at 1.58 eV at a charge of 0. Counted from the valence-band top, the runs put the level (+1/0) at 0.82 eV and the level (0/−1) at 1.30 eV. In mid-gap the formation energy came out at 1.58 eV.", "The energy at a charge of 0 and the levels beside it aren't settled, since they turn on whether one of its orbitals shifts with a band edge from r²SCAN to HSE06. Only the nearest neighbours are listed, so longer bonds may be left out."], "on_the_method": {"known_error": "Twenty donors' levels were 0.15 eV from measured ones on average, but the seven deeper than 0.1 eV were 0.4 off and the worst 1.4; formation energies were 0.5 eV off for Schottky and Frenkel pairs, nearly all in halides, and a like calculation of neutral oxygen vacancies was 0.8 eV off."}}, "run_times": {"this_property": ["Our DFT code, r²SCAN single point (20 atoms, 24 k-points): 24 s on 4 vCPUs (AMD EPYC).", "Our DFT code, HSE06 single point with band energies (20 atoms, 48 k-points, bands at 4 k-points): 4.7 min on 32 vCPUs (AMD EPYC).", "Our DFT code, r²SCAN single point with band energies (20 atoms, 48 k-points, bands at 4 k-points): 16 s on 4 vCPUs (AMD EPYC).", "Our DFT code, r²SCAN DFPT Γ-point phonons, permittivity and Born charges with their ground state (20 atoms, 60 k-points, further k-points of its own for the field's response): 3.3 min on 16 vCPUs (AMD EPYC).", "pydefect, finite-size charge corrections, 14 runs: 2 to 3 s each on 4 vCPUs, summing to 31 s.", "Its runs, timed or not, include those on the perfect crystal, and any on an element, but not those behind its hull of competing phases."]}}